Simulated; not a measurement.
{"film": "amorphous sp²-bonded BN", "guest": "Ru", "method": "Plane-wave PAW DFT in our DFT code, at Γ, in fixed periodic cells with one added atom of the guest. Many starts were proposed by a learned potential, and r²SCAN found every structure here, with a cutoff of 330 eV, coarse grids and a held total spin. Energies are single points at those structures, with a free spin and the program's search for lower electronic states, in r²SCAN, r²SCAN+rVV10 and PBEsol at 570 eV, and in HSE06 and DD-PBE0 at 510 eV. (The cutoffs are smooth, and the program's warnings quote their upper ends, 10% higher.) Another method may prefer another site, spin or path than r²SCAN's. DD-PBE0 is PBE0 with 1/ε∞ of exact exchange, here 0.27. A full shell with a wide gap was tested for a magnetic state only in r²SCAN. There is no spin–orbit coupling, and no thermal or zero-point term. A cell's highest filled and lowest empty Kohn–Sham levels are given where they lie at the guest, shifted for its images, which can put them outside the gap.", "cells": "The film is modelled by 5 periodic cells, with no surface, which were chosen from 12 for a low energy and a wide gap. Each was built from chosen groups, with no dangling bond, by Wooten, Winer and Weaire's bond switching on our own rough springs, at a chosen 2.1 g/cm³, so its chemistry is assumed, and a deposited film has more defects. The learned potential PET-MAD-S 1.6 then relaxed each, with or without a brief anneal, and kept whichever of 20 or more local disturbances lowered it, and r²SCAN+rVV10 relaxed it to zero stress. This record uses 3 of them.", "check_against_measurements": "We found no measured energy of solution or charge level to check these against. Ten ions' bonds in silica, two silicate glasses and As₂Se₃ were a mean of 3.7% from those in X-ray absorption, and mostly too long, which missed our mark of 3%. The measured ions have compensating charges nearby, which these lack, and six are in a glass of another composition.", "known_errors": "Cells scatter by a median 0.14 eV, and in 10 trials another seed's first search moved the stablest energy by a mean of 0.15 eV (each about 6% of a typical one), and at worst by 0.65 eV. In cells four times as large, 9 energies at charge +1 moved by a mean of 0.02 eV (about 1%), 16 at +2 by 0.10 eV (2%), and 10 at higher charges by 0.25 eV (5%), and at worst by 0.53 eV. About a tenth of charged sites have a potential that is centred away from the guest, and can be further off. VASP's r²SCAN, at the same structures, differed from 21 energies of solution by a mean of 0.04 eV (1.5%). A search twice as hard found a site over 0.1 eV lower for 16 of 81 charges, and ended that much higher for 3. Real films have rarer and deeper sites, and other defects, than a few small cells do, and their density may differ.", "film_alone": {"atoms_in_a_cell": {"B": 66, "N": 66}, "density_g_per_cm3": 2.14, "r²SCAN_permittivity_at_Γ_as_a_median_of_three_cells": {"static": 5.74, "optical": 3.69}, "gap_at_Γ_eV": {"r²SCAN": 2.53, "r²SCAN+rVV10": 2.5, "PBEsol": 1.99, "HSE06": 3.39, "DD-PBE0": 4.33}, "flaws_summed_over_these_cells": {"B with 4 bonds": 2}}, "definitions": "An energy of solution is that of moving one atom from its own crystal (hcp Ru, relaxed in each semilocal method on a dense mesh), or from the vacuum, to the lowest site found in a cell. Any electrons go to or from the middle of that method's gap. A real contact sets another Fermi level, and each eV higher adds the charge × 1 eV, so a negative energy needn't mean that the metal dissolves. A charge is the whole cell's, and needn't be the guest's oxidation state. Its images are corrected by Kumagai and Oba's scheme. Charges from −1 to +3 were tried. A learned potential relaxed over 100 starts in a cell, in its voids and its bonds, and at each charge r²SCAN relaxed the lowest few and some others. In cell 3 r²SCAN also started from low sites found there for Rh. In cell 2 r²SCAN also started from low sites found there for Cr. The guest replaces no atom, so a slow reaction with the film could end lower. A charge has values only if r²SCAN leaves no loose electron, hole or spin in the film in at least half of the cells, though the film's own bonds may take up or give a pair of electrons. A level under 0 or over the gap lies in a band. Two of the film's atoms count as bonded up to 0.33 Å over their covalent radii's sum, unless both are Si, Ge, B or P and they share two or more N, O or C neighbours. A bond is listed as broken or made only if their distance also changes by over 0.5 Å, and a metal's contacts with metals, Si or Ge aren't listed.", "stablest_charge_at_mid-gap": {"r²SCAN": "0", "r²SCAN+rVV10": "0", "PBEsol": "0", "HSE06": "0", "DD-PBE0": "0"}, "its_mean_energy_of_solution_eV": {"from_its_crystal": {"r²SCAN": 2.15, "r²SCAN+rVV10": 2.11, "PBEsol": 2.28}, "from_the_free_atom": {"r²SCAN": -4.13, "r²SCAN+rVV10": -4.56, "PBEsol": -5.49, "HSE06": -3.59, "DD-PBE0": -3.52}}, "references'_moments_μB": {"the_free_atom": 4.0}, "mean_charge_levels_over_the_valence_edge_eV": {"r²SCAN": {"+2/+1": 0.42, "+1/0": 0.78, "0/−1": 1.73}, "r²SCAN+rVV10": {"+3/+2": -0.24, "+2/+1": 0.4, "+1/0": 0.79, "0/−1": 1.7}, "PBEsol": {"+3/+2": -0.21, "+2/+1": 0.2, "+1/0": 0.75, "0/−1": 1.27}, "HSE06": {"+3/+2": 0.34, "+2/+1": 1.05, "+1/0": 1.43, "0/−1": 2.42}, "DD-PBE0": {"+3/+2": 0.81, "+2/+1": 1.54, "+1/0": 1.92, "0/−1": 2.94}}, "methods_agree_on": {"the_stablest_charge": true, "the_sign_from_its_crystal": true, "the_sign_from_the_free_atom": true}, "by_charge": {"−1": {"mean_from_its_crystal_eV": {"r²SCAN": 2.61, "r²SCAN+rVV10": 2.56, "PBEsol": 2.55}, "mean_from_the_free_atom_eV": {"r²SCAN": -3.66, "r²SCAN+rVV10": -4.11, "PBEsol": -5.22, "HSE06": -2.86, "DD-PBE0": -2.74}, "r²SCAN_lowest_sites": {"cell 1": {"from_its_crystal_eV": 1.37, "charge_correction_in_that_eV": 0.24, "film's_bonds_changed": {"broken": {"B–N": 5}, "made": {"B–N": 6}}, "neighbours_Å": "B 2.04, B 2.06, N 2.11, N 2.12, N 2.24", "guest's_Bader_charge_e": 0.41, "cell's_moment_μB": 1.0, "guest's_Hirshfeld_moment_μB": 0.82, "highest_filled_level": {"over_the_film's_valence_edge_eV": 1.53, "share_on_the_guest": 0.72}, "lowest_empty_level": {"over_the_film's_valence_edge_eV": 2.69, "share_on_the_guest": 0.66}, "atoms_within_3.6_Å_of_the_guest_xyz": "B -1.44 -0.53 1.35; B -1.38 1.51 -0.15; N 0.38 -1.63 -1.29; N 0.57 1.27 1.60; N 2.16 -0.53 -0.21; B 1.74 -1.72 -0.77; B -0.59 -2.60 -0.73; N -0.77 -0.64 2.64; B 0.16 0.37 2.80; B 0.11 2.65 1.15; N -0.96 2.85 0.21; B -0.47 -1.58 -2.58; B 1.97 1.14 2.12; N -2.84 1.34 -0.36; B 3.04 -0.39 0.86; N -0.86 -0.13 -3.09; N 2.39 -0.25 2.19; N -2.87 -0.66 1.47; N 1.40 1.20 -2.83; N -1.55 -2.49 -1.79; N -0.20 -3.52 0.34; B 0.10 0.88 -3.44"}, "cell 2": {"from_its_crystal_eV": 3.32, "charge_correction_in_that_eV": 0.26, "film's_bonds_changed": {"broken": {"B–N": 1}, "made": {"B–N": 2}}, "neighbours_Å": "B 2.10, B 2.10, N 2.16, N 2.35, B 2.38, N 2.60", "guest's_Bader_charge_e": 0.21, "cell's_moment_μB": 1.0, "guest's_Hirshfeld_moment_μB": 0.96, "highest_filled_level": {"over_the_film's_valence_edge_eV": 1.26, "share_on_the_guest": 0.67}, "lowest_empty_level": {"over_the_film's_valence_edge_eV": 2.64, "share_on_the_guest": 0.68}, "atoms_within_3.6_Å_of_the_guest_xyz": "B -1.13 -0.74 -1.61; B 0.41 -2.04 0.32; N -0.40 -1.93 -0.89; N -0.21 2.33 0.24; B -0.30 0.20 2.35; N 2.06 1.27 0.94; B 1.31 2.25 0.09; N -0.27 -0.03 -2.72; B -1.05 2.44 1.42; N -0.65 1.67 2.52; N 1.10 -0.01 2.94; N -1.25 -0.86 2.77; B 0.97 -0.83 -2.91; B 1.76 1.17 2.43; N 1.71 -2.76 0.34; N -2.57 -1.04 -1.77; B -1.09 3.09 -0.67; B -0.25 1.44 -3.07; B 3.35 0.54 0.56; N -0.03 -2.95 1.77; B 0.12 -2.88 -1.93; N -2.32 2.37 -1.06; B -0.36 -2.00 2.87; B 2.87 -2.05 -0.22; N 3.37 -0.94 0.67"}, "cell 3": {"from_its_crystal_eV": 3.13, "charge_correction_in_that_eV": 0.28, "film's_bonds_changed": {"broken": {"B–N": 3}, "made": {"B–N": 6}}, "neighbours_Å": "N 2.10, B 2.12, B 2.15, B 2.17, N 2.18, N 2.20, N 2.33", "guest's_Bader_charge_e": 0.35, "cell's_moment_μB": 1.0, "guest's_Hirshfeld_moment_μB": 0.79, "highest_filled_level": {"over_the_film's_valence_edge_eV": 1.45, "share_on_the_guest": 0.52}, "atoms_within_3.6_Å_of_the_guest_xyz": "N -0.84 1.55 1.15; B 0.12 1.30 -1.67; B -1.37 1.63 -0.26; B 0.40 2.07 0.53; N 0.57 -1.42 1.56; N 0.40 -1.75 -1.27; N 2.24 -0.26 -0.59; B 1.07 -0.25 2.19; B 1.83 -1.63 -0.88; N -0.15 2.62 -0.85; B -0.93 0.95 2.48; B -0.58 -2.19 1.73; B -0.17 -2.85 -0.43; N -1.32 -2.62 0.48; N 1.34 1.00 -2.55; B 2.49 0.57 -1.83; B 3.11 0.07 0.53; N 2.53 0.23 1.94; N -2.67 1.69 -0.78; B 0.12 -1.76 -2.74; N 0.29 0.56 3.22; N 1.49 2.61 1.35; B -1.63 0.05 -2.98; N -0.81 1.25 -3.18"}}}, "0": {"mean_from_its_crystal_eV": {"r²SCAN": 2.15, "r²SCAN+rVV10": 2.11, "PBEsol": 2.28}, "mean_from_the_free_atom_eV": {"r²SCAN": -4.13, "r²SCAN+rVV10": -4.56, "PBEsol": -5.49, "HSE06": -3.59, "DD-PBE0": -3.52}, "r²SCAN_lowest_sites": {"cell 1": {"from_its_crystal_eV": 1.39, "film's_bonds_changed": {"broken": {"B–N": 5}, "made": {"B–N": 6}}, "neighbours_Å": "N 2.09, B 2.10, N 2.12, B 2.16, N 2.17", "guest's_Bader_charge_e": 0.68, "cell's_moment_μB": 2.0, "guest's_Hirshfeld_moment_μB": 1.54, "lowest_empty_level": {"over_the_film's_valence_edge_eV": 1.14, "share_on_the_guest": 0.61}, "atoms_within_3.6_Å_of_the_guest_xyz": "N 0.34 -1.61 -1.28; B -1.54 -0.45 1.35; N 0.56 1.32 1.57; B -1.48 1.57 -0.11; N 2.10 -0.50 -0.19; B 1.71 -1.70 -0.77; N -0.78 -0.61 2.56; B -0.62 -2.61 -0.75; B 0.16 0.41 2.77; B 0.08 2.70 1.13; B -0.52 -1.53 -2.58; N -1.01 2.88 0.20; B 1.95 1.20 2.12; B 2.99 -0.35 0.88; N -0.91 -0.06 -3.04; N 2.34 -0.19 2.20; N -2.90 1.38 -0.36; N -2.94 -0.61 1.45; N 1.35 1.25 -2.81; N -1.59 -2.44 -1.78; N -0.23 -3.50 0.33; B 0.05 0.94 -3.43"}, "cell 2": {"from_its_crystal_eV": 3.12, "film's_bonds_changed": {"broken": {"B–N": 1}, "made": {"B–N": 2}}, "neighbours_Å": "B 2.09, B 2.19, N 2.20, N 2.37, N 2.69", "guest's_Bader_charge_e": 0.4, "cell's_moment_μB": 2.0, "guest's_Hirshfeld_moment_μB": 1.7, "highest_filled_level": {"over_the_film's_valence_edge_eV": 0.43, "share_on_the_guest": 0.67}, "lowest_empty_level": {"over_the_film's_valence_edge_eV": 1.75, "share_on_the_guest": 0.76}, "atoms_within_3.6_Å_of_the_guest_xyz": "B -1.19 -0.83 -1.51; B 0.35 -2.12 0.40; N -0.45 -2.00 -0.80; N -0.24 2.32 0.42; N -0.30 -0.04 -2.51; B 1.29 2.26 0.27; N 2.06 1.31 1.14; B -0.35 0.33 2.90; B 0.96 -0.84 -2.74; B -1.08 2.47 1.60; B -0.28 1.44 -2.89; N -2.62 -1.06 -1.61; N 1.68 -2.77 0.46; N -0.65 1.75 2.74; N -1.27 -0.78 2.96; N 1.04 0.06 3.16; B -1.12 3.09 -0.49; B 1.73 1.25 2.61; N -2.33 2.36 -0.88; B 3.33 0.55 0.73; N -0.06 -2.89 1.89; B 0.09 -2.93 -1.85; N 2.28 -0.23 -2.67; B 2.85 -2.06 -0.08; N 3.33 -0.94 0.82"}, "cell 3": {"from_its_crystal_eV": 1.93, "film's_bonds_changed": {"broken": {"B–N": 4}, "made": {"B–N": 6}}, "neighbours_Å": "N 2.02, B 2.12, B 2.14, B 2.17, N 2.20, N 2.26, N 2.45", "guest's_Bader_charge_e": 0.35, "cell's_moment_μB": 0, "highest_filled_level": {"over_the_film's_valence_edge_eV": 0.7, "share_on_the_guest": 0.51}, "atoms_within_3.6_Å_of_the_guest_xyz": "N 2.00 0.28 -0.14; B 0.08 0.95 1.89; B -1.35 1.58 0.50; B -1.56 -0.83 1.26; N -0.43 -0.42 2.12; N -2.17 0.30 0.56; N 0.83 0.50 -2.25; B 1.89 1.05 -1.28; N -0.95 2.12 1.95; N -1.67 2.55 -0.58; N 1.30 1.31 2.56; B 3.10 -0.38 0.46; B 2.25 -2.16 -0.88; B 1.43 -0.73 -2.84; N 1.14 -3.02 -0.57; B -0.53 2.94 -1.39; N -2.14 -2.15 1.50; B -0.03 1.33 -3.15"}}}, "+1": {"mean_from_its_crystal_eV": {"r²SCAN": 2.63, "r²SCAN+rVV10": 2.58, "PBEsol": 2.53}, "mean_from_the_free_atom_eV": {"r²SCAN": -3.65, "r²SCAN+rVV10": -4.1, "PBEsol": -5.24, "HSE06": -3.32, "DD-PBE0": -3.27}, "r²SCAN_lowest_sites": {"cell 1": {"charge_correction_in_that_eV": 0.25, "film's_bonds_changed": {"broken": {"B–N": 1}, "made": {"B–N": 1}}, "neighbours_Å": "N 1.93, B 2.10, N 2.21, N 2.21, N 2.21, B 2.34", "guest's_Bader_charge_e": 0.68, "cell's_moment_μB": 1.0, "guest's_Hirshfeld_moment_μB": 0.67, "highest_filled_level": {"over_the_film's_valence_edge_eV": -0.35, "share_on_the_guest": 0.35}, "lowest_empty_level": {"over_the_film's_valence_edge_eV": 0.99, "share_on_the_guest": 0.53}, "atoms_within_3.6_Å_of_the_guest_xyz": "N -1.23 -1.47 0.17; B 1.75 -1.10 0.40; N -0.23 0.76 2.06; N -0.78 2.06 -0.02; N -0.27 -1.04 -1.93; B -1.27 1.48 1.29; B 1.19 -1.22 -1.75; B -1.10 -2.07 -1.14; B -0.93 -2.23 1.36; N 1.86 -1.99 -0.72; B 1.00 1.63 2.08; B 0.33 2.95 0.17; B -1.65 2.30 -1.16; B -0.49 -0.10 -3.04; B -0.44 -0.33 3.07; N 0.33 1.11 -3.04; N -0.73 -1.70 2.73; N 2.81 -1.06 1.37; N 2.68 2.07 -0.23; B 1.71 0.88 -2.85; N 2.36 1.23 2.18; N 2.08 -0.55 -2.72; N 0.77 3.01 1.59; N -2.64 1.64 1.62"}, "cell 2": {"charge_correction_in_that_eV": 0.22, "film's_bonds_changed": {"broken": {"B–N": 1}, "made": {"B–N": 2}}, "guest's_Bader_charge_e": 0.64, "cell's_moment_μB": 1.0, "guest's_Hirshfeld_moment_μB": 0.9, "lowest_empty_level": {"over_the_film's_valence_edge_eV": 1.82, "share_on_the_guest": 0.69}, "atoms_within_3.6_Å_of_the_guest_xyz": "B -0.40 0.87 -1.98; N 1.13 0.95 -1.63; N -1.21 -0.69 1.71; N -0.90 -0.58 -1.94; N 0.99 0.48 2.03; B -1.92 0.57 1.36; B 0.40 1.79 1.65; N -1.05 1.75 1.42; B -0.19 -0.24 2.71; B -2.28 -1.05 -1.59; B 1.86 2.10 -1.09; B -1.71 -2.05 1.56; N -0.98 -2.91 0.66; B 2.39 -0.02 2.08; B 1.89 0.27 -2.66; B -0.16 -1.17 -3.11; N -1.15 1.74 -2.75; N 1.14 2.99 1.43; B -1.71 2.99 1.00; N 1.24 -0.86 -3.25; N -3.34 0.65 1.15"}, "cell 3": {"from_its_crystal_eV": 2.36, "charge_correction_in_that_eV": 0.3, "film's_bonds_changed": {"broken": {"B–N": 3}, "made": {"B–N": 4}}, "neighbours_Å": "N 2.01, N 2.06, B 2.08, N 2.13, N 2.17, B 2.33, N 2.50", "guest's_Bader_charge_e": 0.66, "cell's_moment_μB": 1.0, "guest's_Hirshfeld_moment_μB": 0.79, "lowest_empty_level": {"over_the_film's_valence_edge_eV": 1.04, "share_on_the_guest": 0.6}, "atoms_within_3.6_Å_of_the_guest_xyz": "N -0.29 1.58 1.20; N -0.75 1.32 -1.38; B 0.70 1.51 -1.25; N -0.50 -2.06 -0.12; N 0.88 -1.13 1.63; B -1.28 0.06 -1.93; B -0.37 -1.85 1.37; N 2.49 -0.19 0.00; B 2.12 -1.42 0.79; B -1.95 -1.86 -0.52; B 0.74 2.48 1.09; B -1.65 2.00 1.27; N -2.41 -0.79 -1.38; B 2.53 -0.12 -1.45; N 1.69 0.98 -2.26; N 1.10 2.74 -0.44; B -1.55 2.48 -1.00; B 1.63 -0.53 2.81; B 3.11 0.64 1.04; B 0.18 -3.32 -0.52; N -2.48 2.30 0.08; N -0.78 -0.08 -3.34; N -1.46 -2.26 2.15; B 0.86 0.32 -3.48"}}}, "+2": {"mean_from_its_crystal_eV": {"r²SCAN+rVV10": 3.42, "PBEsol": 3.32}, "mean_from_the_free_atom_eV": {"r²SCAN+rVV10": -3.25, "PBEsol": -4.45, "HSE06": -2.67, "DD-PBE0": -2.63}, "r²SCAN_lowest_sites": {"cell 1": {"from_its_crystal_eV": 2.91, "charge_correction_in_that_eV": 0.83, "film's_bonds_changed": {"broken": {"B–N": 2}, "made": {"B–N": 2}}, "neighbours_Å": "N 2.07, B 2.07, N 2.11, B 2.15, N 2.17, N 2.20, N 2.22, N 2.22", "guest's_Bader_charge_e": 0.91, "cell's_moment_μB": 0, "highest_filled_level": {"over_the_film's_valence_edge_eV": -0.77, "share_on_the_guest": 0.46}, "atoms_within_3.6_Å_of_the_guest_xyz": "N -1.40 -0.41 -1.47; B -2.03 0.22 -0.37; N 1.04 0.49 1.77; B 0.98 1.72 0.85; N -1.88 -0.56 0.93; N 1.56 0.05 -1.55; N 0.89 -2.01 -0.26; N -0.41 2.10 0.61; B 1.67 -1.34 -1.51; B -1.63 0.20 2.12; B -0.40 -2.69 -0.54; B -1.47 2.49 -0.37; B 1.77 -2.25 0.92; B 0.48 -0.15 2.98; B 2.43 0.04 1.82; N -2.59 1.62 -0.45; B 1.35 0.80 -2.71; B -2.08 -2.02 1.25; B -1.81 -1.63 -2.04; N 2.78 -1.17 1.23; N -0.85 -0.52 3.14; N -1.30 -3.03 0.61; B -1.18 2.57 1.85; N 2.29 2.41 0.79; N -2.06 1.58 2.39; N -1.01 -2.83 -1.87"}, "cell 2": {"from_its_crystal_eV": 3.48, "charge_correction_in_that_eV": 0.94, "film's_bonds_changed": {"broken": {"B–N": 2}, "made": {"B–N": 3}}, "neighbours_Å": "N 1.96, N 2.17, N 2.23, B 2.32", "guest's_Bader_charge_e": 0.91, "cell's_moment_μB": 2.0, "guest's_Hirshfeld_moment_μB": 1.63, "lowest_empty_level": {"over_the_film's_valence_edge_eV": -0.12, "share_on_the_guest": 0.77}, "atoms_within_3.6_Å_of_the_guest_xyz": "N -1.96 -0.12 0.09; N -0.92 1.74 -0.92; N 0.65 -1.61 1.39; B -0.27 2.27 0.41; B -2.20 1.00 -0.80; B -0.09 -1.25 2.60; N 2.69 0.90 -0.59; N 1.11 2.70 0.19; B -2.56 -0.18 1.45; B 1.90 2.09 -0.88; B 2.53 -0.02 -1.73; B 2.10 -1.72 1.61; N -1.55 -1.05 2.59; N -0.77 -2.36 -2.17; B 0.15 -3.08 -1.26; B 0.43 -3.19 1.28; N -2.36 1.13 2.28; N -1.08 3.00 1.42; N 2.76 -1.40 -1.64; B -1.55 0.44 3.15"}, "cell 3": {"charge_correction_in_that_eV": 1.14, "film's_bonds_changed": {"broken": {"B–N": 3}, "made": {"B–N": 4}}, "neighbours_Å": "N 1.92, N 2.08, N 2.10, B 2.14, N 2.18, B 2.29, N 2.47", "guest's_Bader_charge_e": 0.88, "cell's_moment_μB": 2.0, "guest's_Hirshfeld_moment_μB": 1.32, "lowest_empty_level": {"over_the_film's_valence_edge_eV": -0.43, "share_on_the_guest": 0.49}, "atoms_within_3.6_Å_of_the_guest_xyz": "N -0.38 1.63 0.95; N 0.88 -1.26 1.41; N -0.80 1.13 -1.58; B 0.64 1.39 -1.49; N -0.50 -2.08 -0.40; B -0.38 -1.97 1.11; N 2.43 -0.31 -0.26; B 2.12 -1.55 0.54; B 0.72 2.45 0.81; B -1.50 0.06 -2.32; B -1.75 1.97 1.03; B -1.96 -1.92 -0.80; N 1.04 2.65 -0.72; B 2.50 -0.21 -1.72; N -2.45 -0.89 -1.68; B -1.60 2.35 -1.27; N 1.62 0.88 -2.50; B 1.63 -0.66 2.58; B 3.07 0.52 0.78; N -1.46 -2.40 1.87; N -2.54 2.23 -0.18; B 0.16 -3.37 -0.80; N 2.67 0.29 2.20"}}}, "+3": {"mean_from_its_crystal_eV": {"r²SCAN": 4.97, "r²SCAN+rVV10": 4.92, "PBEsol": 4.52}, "mean_from_the_free_atom_eV": {"r²SCAN": -1.31, "r²SCAN+rVV10": -1.76, "PBEsol": -3.24, "HSE06": -1.32, "DD-PBE0": -1.27}, "r²SCAN_lowest_sites": {"cell 1": {"from_its_crystal_eV": 5.1, "charge_correction_in_that_eV": 2.05, "film's_bonds_changed": {"broken": {"B–N": 2}, "made": {"B–N": 2}}, "neighbours_Å": "N 1.98, B 2.08, N 2.12, N 2.16, N 2.18, N 2.19, N 2.22, B 2.25", "guest's_Bader_charge_e": 1.09, "cell's_moment_μB": 1.0, "guest's_Hirshfeld_moment_μB": 0.48, "lowest_empty_level": {"over_the_film's_valence_edge_eV": -1.23, "share_on_the_guest": 0.4}, "atoms_within_3.6_Å_of_the_guest_xyz": "N -1.38 -0.42 -1.36; B -2.05 0.24 -0.28; N 1.08 0.50 1.76; N 1.57 0.08 -1.49; N -1.87 -0.53 0.98; N 0.90 -1.99 -0.21; N -0.38 2.09 0.63; B 1.01 1.79 0.92; B 1.70 -1.31 -1.47; B -1.64 0.23 2.19; B -0.38 -2.68 -0.49; B -1.46 2.53 -0.33; B 1.80 -2.23 0.96; B 0.51 -0.13 2.99; N -2.56 1.64 -0.40; B 2.47 0.07 1.83; B 1.38 0.84 -2.66; B -1.80 -1.63 -2.02; B -2.07 -2.00 1.30; N 2.82 -1.15 1.26; N -0.82 -0.50 3.17; N -1.29 -3.00 0.66; B -1.16 2.59 1.89; N 2.30 2.48 0.84; N -1.00 -2.81 -1.82; N -2.04 1.61 2.44"}, "cell 2": {"from_its_crystal_eV": 5.36, "charge_correction_in_that_eV": 2.33, "film's_bonds_changed": {"broken": {"B–N": 2}, "made": {"B–N": 3}}, "neighbours_Å": "N 1.89, N 2.14, N 2.23, N 2.28, N 2.40", "guest's_Bader_charge_e": 1.16, "cell's_moment_μB": 1.0, "guest's_Hirshfeld_moment_μB": 0.9, "lowest_empty_level": {"over_the_film's_valence_edge_eV": -1.28, "share_on_the_guest": 0.75}}, "cell 3": {"from_its_crystal_eV": 4.44, "charge_correction_in_that_eV": 2.24, "film's_bonds_changed": {"broken": {"B–N": 2}, "made": {"B–N": 3}}, "neighbours_Å": "N 1.91, N 1.97, N 2.11, N 2.12, N 2.14, B 2.32, B 2.35", "guest's_Bader_charge_e": 1.12, "cell's_moment_μB": 1.0, "guest's_Hirshfeld_moment_μB": 0.61, "highest_filled_level": {"over_the_film's_valence_edge_eV": -1.95, "share_on_the_guest": 0.31}, "lowest_empty_level": {"over_the_film's_valence_edge_eV": -0.88, "share_on_the_guest": 0.51}}}}}, "doubts": ["Some of these results are doubtful; see the notes after them."], "notes_on_the_results": {"doubts": ["At charge −1 in cell 2, the film ends 2.75 eV lower in r²SCAN once the guest is taken out again, and that gain isn't counted.", "At charge −1 in cell 3, a site that was lower only by the film's own settling was passed over.", "At charge −1 in cell 3, the film ends 2.30 eV lower in r²SCAN once the guest is taken out again, and that gain isn't counted.", "At charge −1, the cells' sites rank quite differently in PBEsol than in r²SCAN, so the mean there is probably too high, and its levels unsure.", "At charge 0 in cell 2, the film ends 2.75 eV lower in r²SCAN once the guest is taken out again, and that gain isn't counted.", "At charge 0 in cell 3, a site that was lower only by the film's own settling was passed over.", "At charge 0 in cell 3, the film ends 2.35 eV lower in r²SCAN once the guest is taken out again, and that gain isn't counted.", "At charge 0, the cells' sites rank quite differently in PBEsol than in r²SCAN, so the mean there is probably too high, and its levels unsure.", "At charge +1 in cell 2, the film ends 2.75 eV lower in r²SCAN once the guest is taken out again, and that gain isn't counted.", "At charge +1 in cell 3, a site that was lower only by the film's own settling was passed over.", "At charge +1 in cell 3, the film ends 1.66 eV lower in r²SCAN once the guest is taken out again, and that gain isn't counted.", "At charge +2 in cell 2, the film ends 1.92 eV lower in r²SCAN once the guest is taken out again, and that gain isn't counted.", "At charge +2 in cell 3, a site that was lower only by the film's own settling was passed over.", "At charge +2 in cell 3, the film ends 1.66 eV lower in r²SCAN once the guest is taken out again, and that gain isn't counted.", "At charge +2, the cells' sites rank quite differently in PBEsol than in r²SCAN, so the mean there is probably too high, and its levels unsure.", "At charge +3 in cell 2, the charge may only just stay at the guest, as it didn't in the search's first look, which can have been at another site.", "At charge +3 in cell 2, the film ends 1.92 eV lower in r²SCAN once the guest is taken out again, and that gain isn't counted.", "At charge +3 in cell 3, a site that was lower only by the film's own settling was passed over."]}, "run_times": ["the guest's starting places, by geometry alone, 3 runs: 11 s each on 4 vCPUs (AMD EPYC).", "relaxations with a learned potential, and not DFT, 30 runs (133 atoms): 7 to 34 s each on one shared H100.", "relaxations at each charge, in r²SCAN at the searches' cutoff, in our DFT code, 3 runs (133 atoms): 347 to 419 s each on one H200.", "relaxations at each charge, in r²SCAN at the searches' cutoff, in our DFT code, 13 runs (133 atoms): 181 to 9,646 s each on 4 vCPUs (AMD EPYC, AMD EPYC 9755, AMD EPYC 9845, Intel Xeon).", "single points in r²SCAN, then r²SCAN+rVV10, then PBEsol, with the search for lower states, in our DFT code, 18 runs (132 to 133 atoms): 33 to 356 s each on 8 vCPUs (AMD EPYC, AMD EPYC 9755, Intel Xeon).", "single points in HSE06, then DD-PBE0, with the search for lower states, in our DFT code, 12 runs (132 to 133 atoms): 12 to 47 s each on one H200.", "relaxations of the film with the guest taken out, in r²SCAN at the searches' cutoff, in our DFT code, 16 runs (132 atoms): 59 to 1,525 s each on 4 vCPUs (AMD EPYC, AMD EPYC 9755).", "single points in r²SCAN, with the search for lower states, in our DFT code, 16 runs (132 atoms): 38 to 486 s each on 8 vCPUs (AMD EPYC 9755, Intel Xeon).", "single points in HSE06, then DD-PBE0, with the search for lower states, in our DFT code, 6 runs (133 atoms): 23 to 38 s each on one H100.", "the free atom in r²SCAN, in our DFT code (1 atoms): 29 s on 8 vCPUs (AMD EPYC).", "the free atom in r²SCAN+rVV10, in our DFT code (1 atoms): 34 s on 8 vCPUs (AMD EPYC).", "the free atom in PBEsol, in our DFT code (1 atoms): 9 s on 8 vCPUs (AMD EPYC).", "the free atom in HSE06, in our DFT code (1 atoms): 70 s on 8 vCPUs (AMD EPYC).", "the free atom in DD-PBE0, in our DFT code (1 atoms): 81 s on 8 vCPUs (AMD EPYC).", "the guest's own crystal, relaxed in r²SCAN, in our DFT code (2 atoms): 16 s on 8 vCPUs (AMD EPYC).", "the guest's own crystal, relaxed in r²SCAN+rVV10, in our DFT code (2 atoms): 17 s on 8 vCPUs (AMD EPYC).", "the guest's own crystal, relaxed in PBEsol, in our DFT code (2 atoms): 9 s on 8 vCPUs (AMD EPYC)."]}